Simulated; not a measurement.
{"formula": "Hf2Ni2SnGe", "space_group": "Pm", "property": "Bader charges", "method": {"name": "r²SCAN, with Bader's analysis of the density", "program": "our DFT code", "known_error": "In our tests on over 100 crystals, our DFT code's and VASP's mean charges of an element differed by 0.01 e in the median, and by about 0.3 e at most, in perchlorates, where our DFT code's match a calculation with all the electrons."}, "notes": ["Sites are numbered by element in the order of the structure's list, and are given only where an element's atoms differ by 0.05 e or more.", "A Bader charge is not an oxidation state: in a salt it's usually smaller, and in an alloy it also counts how the atoms share the space.", "Our own script averages the atoms' charges, and gives any maximum of the density on a bond between two like atoms of a non-metal or metalloid to those atoms.", "The values leave out spin–orbit coupling.", "The remaining notes are on the crystal's structure and ground state.", "In an intermetallic compound, boride, carbide or silicide of a transition metal, the gap in r²SCAN can be too wide as well as too narrow."], "values": {"mean_charges_e": {"Hf": 1.64, "Ni": -1.1, "Sn": -0.39, "Ge": -0.67}, "charges_of_unlike_sites_e": {"Hf1": 1.67, "Hf2": 1.62, "Hf3": 1.64, "Hf4": 1.65, "Hf5": 1.64, "Hf6": 1.65, "Hf7": 1.6, "Hf8": 1.62, "Ni1": -1.06, "Ni2": -1.19, "Ni3": -1.11, "Ni4": -1.06, "Ni5": -1.15, "Ni6": -1.07, "Ni7": -1.1, "Ni8": -1.1}, "mean_basin_volumes_Å3": {"Hf": 14.5, "Ni": 16.3, "Sn": 23.2, "Ge": 20.7}}, "structure": {"cell": {"a": 10.309, "b": 4.207, "c": 10.317, "beta": 109.49}, "sites": [["Hf", "1a", 0, 0, 0], ["Hf", "1a", 0.2421, 0, 0.7527], ["Hf", "1a", 0.494, 0, 0.4863], ["Hf", "1a", 0.7485, 0, 0.2466], ["Hf", "1b", 0.1211, 0.5, 0.3629], ["Hf", "1b", 0.3672, 0.5, 0.1234], ["Hf", "1b", 0.6274, 0.5, 0.8778], ["Hf", "1b", 0.8692, 0.5, 0.6207], ["Ni", "1a", 0.2424, 0, 0.9993], ["Ni", "1a", 0.4966, 0, 0.747], ["Ni", "1a", 0.7408, 0, 0.4903], ["Ni", "1a", 0.9975, 0, 0.2419], ["Ni", "1b", 0.1199, 0.5, 0.6268], ["Ni", "1b", 0.3695, 0.5, 0.3649], ["Ni", "1b", 0.6267, 0.5, 0.1282], ["Ni", "1b", 0.878, 0.5, 0.8774], ["Sn", "1a", 0.4964, 0, 0.9986], ["Sn", "1a", 0.746, 0, 0.7461], ["Sn", "1a", 0.9976, 0, 0.4959], ["Sn", "1b", 0.371, 0.5, 0.6218], ["Ge", "1a", 0.2453, 0, 0.2444], ["Ge", "1b", 0.1194, 0.5, 0.873], ["Ge", "1b", 0.6214, 0.5, 0.369], ["Ge", "1b", 0.8728, 0.5, 0.1216]], "relaxed_in": "r²SCAN", "starting_structure": "a calculated one from the Open Quantum Materials Database"}, "ground_state": {"method": "r²SCAN", "program": "our DFT code", "energy_above_hull_meV_per_atom": 20, "magnetic_order": "none"}, "run_times": {"this_property": ["Our DFT code, r²SCAN single point with Bader charges (24 atoms, 100 k-points): 5.0 min on 16 vCPUs (Intel Xeon)."]}}